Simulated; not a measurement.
{"formula": "Sc3RuAl3Ge2", "space_group": "P-62m", "property": "Mössbauer parameters", "of": {"nucleus": "99Ru"}, "method": {"name": "r²SCAN", "program": "dft", "known_error": "In our tests its isomer shifts missed 11 measured ones by 0.06 mm/s on average, of a range of 1.9."}, "notes": ["The parameters are for atoms at rest. Velocities are for the γ ray of 89.4 keV. The coupling is eQVzz, for the excited level's tabulated quadrupole moment Q of +231 mb (Stone, IAEA, INDC(NDS)-0833, 2021).", "The isomer shift is against Ru metal, from the density at the nucleus by a straight line that is fitted to the measured shifts of 11 sites. Four of those are complex ions, which we calculated in salts of our own choice. We haven't compared this nucleus's calculated couplings with measured ones."], "values": {"sites": {"Ru": {"isomer_shift_mm_per_s": -0.16, "quadrupole_coupling_mm_per_s": 0.09, "Vzz_1e21_V_per_m2": 1.22, "asymmetry": 0, "Vzz_axis": "along c"}}}, "structure": {"cell": {"a": 6.659, "c": 4.081}, "sites": [["Sc", "3f", 0.4187, 0, 0], ["Ru", "1a", 0, 0, 0], ["Al", "3g", 0.7659, 0, 0.5], ["Ge", "2d", "1/3", "2/3", 0.5]], "relaxed_in": "r²SCAN", "starting_structure": "a calculated one from the Alexandria database"}, "ground_state": {"method": "r²SCAN", "program": "dft", "energy_above_hull_meV_per_atom": 0, "magnetic_order": "none"}, "notes_on_the_results": {"notes": ["By Löwdin's projections, Ru's d orbitals hold 7.65 electrons, and dxy + dx²−y² − (dxz + dyz)/2 − dz² is +0.06, with z along the axis of Vzz. These counts move charge from anions to cations, so they compare only between sites with like neighbours, and to about 0.03 electron. A positive imbalance makes Vzz more positive, but uneven p orbitals, which aren't counted, often outweigh it."]}, "run_times": {"this_property": ["r²SCAN single point with electric field gradients (9 atoms, 2,940 k-points): 16 s on 16 vCPUs (AMD EPYC).", "r²SCAN single point with electric field gradients (9 atoms, 1,600 k-points): 35 s on 4 vCPUs (AMD EPYC).", "r²SCAN single point (9 atoms, 768 k-points): 22 s on 4 vCPUs (AMD EPYC).", "Together these used 8.1 vCPU-minutes."]}}